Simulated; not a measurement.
{"title": "Sn in place of Si, by its depth in H-covered Si(001)-2×1", "sort": "surface segregation", "process": "epitaxy on Si from the vapour, or its doping, pretreatment or contamination", "equation": "Sn (deep) + Si (shallow) → Sn (shallow) + Si (deep)", "surface": "H-covered Si(001)-2×1: rows of dimers, eight to a cell. Each dangling bond bears H.", "series": [{"series": "surface segregation, as the dopant changes (crystal: Si; face: (001)-2×1; cover: H)", "what_changes": "the dopant", "here": "Sn"}, {"series": "surface segregation, as the cover changes (dopant: Sn; crystal: Si; face: (001)-2×1)", "what_changes": "the cover", "here": "H"}, {"series": "surface segregation, as the crystal changes (dopant: Sn; face: (001)-2×1; cover: H)", "what_changes": "the crystal", "here": "Si"}, {"series": "surface segregation, as the face changes (dopant: Sn; crystal: Si; cover: H)", "what_changes": "the face", "here": "(001)-2×1"}, {"series": "surface segregation, as the strain changes (dopant: Sn; crystal: Si; face: (001)-2×1; cover: H)", "what_changes": "the strain", "here": "none"}], "method": {"slab": "The slab has 14 atomic layers, and was built at the bulk's r²SCAN+rVV10 lattice constants. Its lowest two layers are held, as is the underside's ending of H. The top's reconstruction and cover were chosen, and weren't tested against others. The dopant was relaxed from the lattice's sites. No other form, such as an interstitial, was searched for. For this record DFT relaxed all but the 64 held atoms of the slab's 272 (SnSi₂₂₃H₄₈), in a periodic cell of 15.37 by 15.37 Å at 90° (2.36 nm²) that is 32.5 Å high. Any DFT that went into making the slab beforehand, as for its lattice constants, was done in our DFT code, another plane-wave PAW code.", "dft": "Plane-wave PAW DFT in VASP 6.6.1, with a cutoff of 500 eV, the single k-point (0.25, 0.25), Gaussian smearing of 0.02 eV and a dipole correction. The PAW datasets are VASP's H_GW, Si and Sn_d, whose projectors are applied in real space on slabs. Structures were converged on r²SCAN+rVV10's own forces, to 0.03 eV/Å unless a doubt says otherwise, by our optimiser, in which a learned potential only chooses the next point. Each energy is then a single point from a fresh start, with its total moment held at a whole number. Where a closed shell on a slab had orbitals that polarise easily, or a narrow gap, a start with opposed moments was tried too, and a triplet if that won, if the gap was narrow or, in r²SCAN+rVV10, if one atom had filled and empty levels close together. A molecule with a small gap was tried at other total moments. Other methods began from r²SCAN+rVV10's moments, and on a slab kept an open shell's total. The lowest state is given, and that search can miss a lower one. The values in HSE06-D3(BJ), rev-vdW-DF2 and RPBE are such single points on r²SCAN+rVV10's structures, and not those methods' own minima or saddles. RPBE has no dispersion term, so can put a state that dispersion binds, as it does a large adsorbed molecule, far too high. Short launches in RPBE start each run, seed its spins, and print the charges of r²SCAN+rVV10's orbitals, which they then hold still. Their energies and forces, of which VASP can warn, aren't used.", "search": "Each slab was relaxed by DFT from the built lattice, with no search for rebuilt forms, so a lower form may exist."}, "known_errors": ["This sort of step missed our check against measurements. Against 6 measured segregation enthalpies on Si(001) and Ge(001), r²SCAN+rVV10 was off by 0.29 eV on average (53% of their mean size), and too low in 4. On the same structures the error was 0.30 eV (53%) in HSE06-D3(BJ), 0.26 eV (47%) in rev-vdW-DF2, 0.28 eV (51%) in RPBE. Of 9 differences over 0.3 eV between those cases, r²SCAN+rVV10 had the right sign in 8, and was off by 0.39 eV (72%) on average. The references are all one laboratory's, from growth that may not have reached equilibrium, and no compound was checked. These checks, and any counts of repeated searches, are from calculations in our DFT code, another code. On our DFT code's structures for 81 cases, VASP's barriers and energies differed from that code's by a mean 0.016 eV in r²SCAN+rVV10 (1.4% of their mean size), by 0.009 eV or less in HSE06-D3(BJ) and RPBE (under 1%), and by 0.031 eV in rev-vdW-DF2 (3%). In the 38 quickest of 64 cases that were repeated whole, r²SCAN+rVV10's values differed by a median 0.013 eV (1%). But three of those searches ended with another path or site, and had values up to fourfold, or 1.5 eV, apart.", "In our DFT code, a finer k-mesh moved barriers and reaction energies by under 0.01 eV on average (under 1%), and by 0.17 eV at most.", "Segregation energies can depend more on the k-mesh than that average, where the dopant gives a carrier. A dopant can also give its carrier to the surface's own states, and its energy then needn't have levelled off by the deep reference's layer. Those tests were in our DFT code.", "Energies are electronic ones, extrapolated to no smearing, with no zero-point, thermal or entropy terms and no spin–orbit coupling. They hold for this slab and coverage, and the slab's size wasn't varied for this case."], "values": [{"quantity": "segregation energy to the top atomic layer", "definition": "The neutral slab's energy with the Sn atom there, less that with it in the ninth atomic layer, so it's negative where the shallower site is favoured. There is one Sn atom to 236 Å² of the face, so neither state is the dilute bulk's. In a covered site the Sn atom starts bonded to that site's H.", "eV": {"r²SCAN+rVV10": -0.13, "HSE06-D3(BJ)": -0.07, "rev-vdW-DF2": -0.18, "RPBE": -0.21}, "agreement": "The slab's 3 methods with dispersion agree on the sign, and span 0.11 eV, or 85% of r²SCAN+rVV10's value. RPBE, without dispersion, has the same sign as r²SCAN+rVV10."}, {"quantity": "segregation energy to the second atomic layer", "definition": "As for the value before, at this site.", "eV": {"r²SCAN+rVV10": -0.18, "HSE06-D3(BJ)": -0.12, "rev-vdW-DF2": -0.21, "RPBE": -0.22}, "agreement": "The slab's 3 methods with dispersion agree on the sign, and span 0.09 eV, or 50% of r²SCAN+rVV10's value. RPBE, without dispersion, has the same sign as r²SCAN+rVV10."}, {"quantity": "segregation energy to the third atomic layer (between the dimer rows)", "definition": "As for the value before, at this site.", "eV": {"r²SCAN+rVV10": -0.28, "HSE06-D3(BJ)": -0.24, "rev-vdW-DF2": -0.28, "RPBE": -0.31}, "agreement": "The slab's 3 methods with dispersion agree on the sign, and span 0.04 eV, or 14% of r²SCAN+rVV10's value. RPBE, without dispersion, has the same sign as r²SCAN+rVV10."}, {"quantity": "segregation energy to the third atomic layer (under a dimer row)", "definition": "As for the value before, at this site.", "eV": {"r²SCAN+rVV10": 0.09, "HSE06-D3(BJ)": 0.14, "rev-vdW-DF2": 0.06, "RPBE": 0.05}, "agreement": "The slab's 3 methods with dispersion agree on the sign, and span 0.08 eV. RPBE, without dispersion, has the same sign as r²SCAN+rVV10."}, {"quantity": "segregation energy to the fourth atomic layer (between the dimer rows)", "definition": "As for the value before, at this site.", "eV": {"r²SCAN+rVV10": -0.21, "HSE06-D3(BJ)": -0.19, "rev-vdW-DF2": -0.21, "RPBE": -0.23}, "agreement": "The slab's 3 methods with dispersion agree on the sign, and span 0.02 eV, or 10% of r²SCAN+rVV10's value. RPBE, without dispersion, has the same sign as r²SCAN+rVV10."}, {"quantity": "segregation energy to the fourth atomic layer (under a dimer row)", "definition": "As for the value before, at this site.", "eV": {"r²SCAN+rVV10": 0.17, "HSE06-D3(BJ)": 0.2, "rev-vdW-DF2": 0.14, "RPBE": 0.13}, "agreement": "The slab's 3 methods with dispersion agree on the sign, and span 0.06 eV, or 35% of r²SCAN+rVV10's value. RPBE, without dispersion, has the same sign as r²SCAN+rVV10."}, {"quantity": "segregation energy to the sixth atomic layer", "definition": "As for the value before, at this site.", "eV": {"r²SCAN+rVV10": -0.01, "HSE06-D3(BJ)": 0.0, "rev-vdW-DF2": -0.02, "RPBE": -0.03}, "agreement": "The slab's 3 methods with dispersion span 0.02 eV."}], "notes": ["HSE06-D3(BJ)'s exact exchange is on VASP's coarser grid (PRECFOCK = Fast). "], "states": {"about": "All of these are r²SCAN+rVV10's, unless a key names another method. An atom's number is its place in the cell, and a bonded neighbour is any atom within about 1.3 times the sum of the covalent radii, which at a saddle can be a mere contact. A slab's gap and edges are those of the whole thin slab at its k-points, surface states and underside included, so they aren't the material's own. Those points omit Γ, so they can overstate even the slab's gap, and serve only to compare states. The dipole is the whole cell's, and is positive where its positive end is on top. Bader's charges are left out where their basins were doubtful, and on a slab with covalent bonds between like atoms, where their signs can mislead. Hirshfeld's are on another scale, and are usually several times smaller. ", "each": [{"state": "Sn in the top atomic layer", "formula": "SnSi₂₂₃H₄₈", "forms_relaxed_by_dft": 1, "bonded_neighbours_Å": {"Sn11": "H271 1.72, Si27 2.57, Si23 2.57, Si12 2.63"}, "hirshfeld_charges_e": {"Sn11": 0.17}, "gap_eV": {"r²SCAN+rVV10": 1.36, "HSE06-D3(BJ)": 1.78}, "band_edges_from_the_vacuum_eV": {"r²SCAN+rVV10": {"highest_filled": -5.01, "lowest_empty": -3.65}, "HSE06-D3(BJ)": {"highest_filled": -5.23, "lowest_empty": -3.46}}, "dipole_e_Å": 0.22, "positions_Å": "Sn11 8.38 7.69 24.73; Si12 11.00 7.69 24.54; Si23 7.77 5.68 23.26; Si27 7.77 9.70 23.26; H271 7.75 7.69 26.33"}, {"state": "Sn in the second atomic layer", "formula": "SnSi₂₂₃H₄₈", "forms_relaxed_by_dft": 1, "bonded_neighbours_Å": {"Sn23": "Si7 2.55, Si11 2.55, Si38 2.56, Si39 2.58"}, "hirshfeld_charges_e": {"Sn23": 0.08}, "gap_eV": {"r²SCAN+rVV10": 1.36, "HSE06-D3(BJ)": 1.78}, "band_edges_from_the_vacuum_eV": {"r²SCAN+rVV10": {"highest_filled": -5.01, "lowest_empty": -3.65}, "HSE06-D3(BJ)": {"highest_filled": -5.23, "lowest_empty": -3.45}}, "dipole_e_Å": 0.22, "positions_Å": "Si7 8.50 3.65 24.67; Si11 8.50 7.88 24.66; Sn23 7.71 5.76 23.47; Si38 5.62 5.77 21.99; Si39 9.65 5.77 21.77"}, {"state": "Sn in the third atomic layer (between the dimer rows)", "formula": "SnSi₂₂₃H₄₈", "forms_relaxed_by_dft": 1, "bonded_neighbours_Å": {"Sn38": "Si22 2.55, Si23 2.55, Si54 2.56, Si58 2.56"}, "hirshfeld_charges_e": {"Sn38": 0.09}, "gap_eV": {"r²SCAN+rVV10": 1.36, "HSE06-D3(BJ)": 1.78}, "band_edges_from_the_vacuum_eV": {"r²SCAN+rVV10": {"highest_filled": -5.01, "lowest_empty": -3.65}, "HSE06-D3(BJ)": {"highest_filled": -5.23, "lowest_empty": -3.45}}, "dipole_e_Å": 0.23, "positions_Å": "Si22 3.57 5.76 23.43; Si23 7.95 5.76 23.43; Sn38 5.76 5.77 22.12; Si54 5.76 3.72 20.58; Si58 5.76 7.81 20.58"}, {"state": "Sn in the third atomic layer (under a dimer row)", "formula": "SnSi₂₂₃H₄₈", "forms_relaxed_by_dft": 1, "bonded_neighbours_Å": {"Sn39": "Si55 2.51, Si59 2.52, Si24 2.56, Si23 2.56"}, "hirshfeld_charges_e": {"Sn39": 0.08}, "gap_eV": {"r²SCAN+rVV10": 1.36, "HSE06-D3(BJ)": 1.77}, "band_edges_from_the_vacuum_eV": {"r²SCAN+rVV10": {"highest_filled": -5.03, "lowest_empty": -3.67}, "HSE06-D3(BJ)": {"highest_filled": -5.25, "lowest_empty": -3.48}}, "dipole_e_Å": 0.2, "positions_Å": "Si23 7.67 5.77 23.48; Si24 11.54 5.77 23.48; Sn39 9.61 5.76 21.81; Si55 9.61 3.71 20.36; Si59 9.61 7.82 20.36"}, {"state": "Sn in the fourth atomic layer (between the dimer rows)", "formula": "SnSi₂₂₃H₄₈", "forms_relaxed_by_dft": 1, "bonded_neighbours_Å": {"Sn58": "Si74 2.55, Si75 2.55, Si42 2.55, Si38 2.55"}, "hirshfeld_charges_e": {"Sn58": 0.09}, "gap_eV": {"r²SCAN+rVV10": 1.36, "HSE06-D3(BJ)": 1.78}, "band_edges_from_the_vacuum_eV": {"r²SCAN+rVV10": {"highest_filled": -5.01, "lowest_empty": -3.65}, "HSE06-D3(BJ)": {"highest_filled": -5.24, "lowest_empty": -3.47}}, "dipole_e_Å": 0.22, "positions_Å": "Si38 5.76 5.62 22.18; Si42 5.76 9.75 22.18; Sn58 5.76 7.69 20.68; Si74 3.76 7.69 19.10; Si75 7.76 7.69 19.10"}, {"state": "Sn in the fourth atomic layer (under a dimer row)", "formula": "SnSi₂₂₃H₄₈", "forms_relaxed_by_dft": 1, "bonded_neighbours_Å": {"Sn59": "Si39 2.51, Si43 2.51, Si76 2.51, Si75 2.51"}, "hirshfeld_charges_e": {"Sn59": 0.07}, "gap_eV": {"r²SCAN+rVV10": 1.36, "HSE06-D3(BJ)": 1.77}, "band_edges_from_the_vacuum_eV": {"r²SCAN+rVV10": {"highest_filled": -5.02, "lowest_empty": -3.66}, "HSE06-D3(BJ)": {"highest_filled": -5.24, "lowest_empty": -3.47}}, "dipole_e_Å": 0.21, "positions_Å": "Si39 9.61 5.62 21.88; Si43 9.61 9.75 21.88; Sn59 9.61 7.69 20.45; Si75 7.49 7.69 19.10; Si76 11.73 7.69 19.10"}, {"state": "Sn in the sixth atomic layer", "formula": "SnSi₂₂₃H₄₈", "forms_relaxed_by_dft": 1, "bonded_neighbours_Å": {"Sn87": "Si102 2.52, Si71 2.53, Si75 2.53, Si103 2.54"}, "hirshfeld_charges_e": {"Sn87": 0.08}, "gap_eV": {"r²SCAN+rVV10": 1.36, "HSE06-D3(BJ)": 1.77}, "band_edges_from_the_vacuum_eV": {"r²SCAN+rVV10": {"highest_filled": -5.01, "lowest_empty": -3.66}, "HSE06-D3(BJ)": {"highest_filled": -5.23, "lowest_empty": -3.46}}, "dipole_e_Å": 0.21, "positions_Å": "Si71 7.63 3.70 19.30; Si75 7.63 7.83 19.30; Sn87 7.65 5.77 17.84; Si102 5.62 5.77 16.34; Si103 9.75 5.77 16.41"}, {"state": "Sn in the ninth atomic layer", "formula": "SnSi₂₂₃H₄₈", "forms_relaxed_by_dft": 1, "bonded_neighbours_Å": {"Sn139": "Si122 2.52, Si151 2.53, Si155 2.53, Si123 2.53"}, "hirshfeld_charges_e": {"Sn139": 0.08}, "gap_eV": {"r²SCAN+rVV10": 1.35, "HSE06-D3(BJ)": 1.77}, "band_edges_from_the_vacuum_eV": {"r²SCAN+rVV10": {"highest_filled": -5.01, "lowest_empty": -3.66}, "HSE06-D3(BJ)": {"highest_filled": -5.23, "lowest_empty": -3.46}}, "dipole_e_Å": 0.21, "positions_Å": "Si122 5.62 7.69 15.21; Si123 9.75 7.69 15.26; Sn139 7.70 7.69 13.78; Si151 7.69 5.63 12.31; Si155 7.69 9.74 12.31"}]}, "run_times": ["r²SCAN+rVV10 relaxation in VASP, with the learned potential PET-MAD choosing the steps, 8 runs (272 atoms): 1,981 to 2,678 s each on 32 vCPUs (AMD EPYC, Intel Xeon).", "r²SCAN+rVV10 single point in VASP, after a rough start in RPBE, 8 runs (272 atoms): 1,080 to 2,035 s each on 32 vCPUs (AMD EPYC).", "rev-vdW-DF2 single point in VASP, after a rough start in RPBE, 8 runs (272 atoms): 441 to 859 s each on 32 vCPUs (AMD EPYC, Intel Xeon).", "RPBE single point in VASP, after a rough start in RPBE, 8 runs (272 atoms): 392 to 1,079 s each on 32 vCPUs (AMD EPYC, Intel Xeon).", "HSE06-D3(BJ) single point in VASP, after a rough start in RPBE, 8 runs (272 atoms): 4,569 to 12,080 s each on 32 vCPUs (AMD EPYC, Intel Xeon)."]}